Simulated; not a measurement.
{"formula": "VPdAsO", "space_group": "P4/nmm", "property": "altermagnetism and spin splitting", "method": {"name": "r²SCAN", "program": "dft", "known_error": "Its classing of a given order agreed with a second analysis for all 137 antiferromagnets in our tests, so it is as sure as the calculated order and structure."}, "notes": ["The remaining notes are on the crystal's structure and ground state.", "r²SCAN can give a metal moments that are too large, or that the real one lacks, and can choose the wrong order."], "values": {"is_altermagnet": false, "largest_spin_moment_within_a_sphere_μB": 1.75}, "structure": {"origin_choice": 2, "cell": {"a": 3.637, "c": 9.072}, "sites": [["V", "2c", 0.25, 0.25, 0.4008], ["Pd", "2a", 0.75, 0.25, 0], ["As", "2c", 0.25, 0.25, 0.8028], ["O", "2b", 0.75, 0.25, 0.5]], "relaxed_in": "r²SCAN", "starting_structure": "a calculated one from the Open Quantum Materials Database"}, "ground_state": {"method": "r²SCAN", "program": "dft", "energy_above_hull_meV_per_atom": 412, "magnetic_order": "antiferromagnetic"}, "notes_on_the_results": {"notes": ["In the calculated order, spins are parallel out to 7.27 Å, and opposed in all of the V–V pairs at 7.71 Å and in none at 7.92 Å. The real crystal's pattern can be another.", "It isn't an altermagnet, since a translation takes one spin's atoms to the other's, which makes the two spins' bands the same at every k-point. None of the orders that were searched is one."]}}